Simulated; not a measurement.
{"formula": "Na2LiMnF6", "space_group": "P2_1/c", "property": "refractive index and optical absorption", "method": {"name": "r²SCAN+U by independent particles, moved to HSE06's gap, without excitons, local fields, phonons or spin–orbit coupling", "program": "dft", "known_error": "We have no test on magnets, and in our tests on 54 other crystals with direct gaps over 1.2 eV, it missed the refractive index measured below the gap by 3% on average."}, "notes": ["The onsets share the error of HSE06's gap. In our tests on 44 magnetic insulators of 3d metals, HSE06 missed the measured gap, mostly an edge of absorption, by 0.7 eV on average, and was usually too wide.", "The remaining notes are on the crystal's structure and ground state.", "In our tests on five chlorides and bromides, the gap in r²SCAN with a U was up to 1.5 eV too narrow. We have tested no fluoride, whose gap may be several eV too narrow.", "r²SCAN+U can choose the wrong magnetic order, or give one to a crystal that really has none."], "caution": "Some of these results are doubtful; see the notes after them.", "values": {"refractive_index_at_long_wavelengths": 1.45, "electronic_permittivity": 2.11, "refractive_index_at_589_nm": 1.47, "refractive_index_at_589_nm_by_polarisation": {"at 10° from a": 1.44, "along b": 1.47, "at 24° from c": 1.49}, "birefringence_at_long_wavelengths": 0.051, "birefringence_at_589_nm": 0.055, "abbe_number": 53, "onset_of_direct_absorption_at_1_per_μm_eV": 3.69, "onset_above_band_gap_eV": 0.11, "onset_of_direct_absorption_at_10_per_μm_eV": 6.27, "direct_absorption_at_589_nm_per_μm": 0, "efficiency_of_an_ideal_solar_cell_0.5_μm_thick_by_direct_absorption_percent": 0.5}, "structure": {"cell": {"a": 5.387, "b": 5.475, "c": 9.102, "beta": 124.03}, "sites": [["Na", "4e", 0.2196, 0.0551, 0.7407], ["Li", "2a", 0, 0, 0], ["Mn", "2d", 0.5, 0, 0.5], ["F", "4e", 0.1409, 0.213, 0.4486], ["F", "4e", 0.2618, 0.7202, 0.4451], ["F", "4e", 0.365, 0.0361, 0.2628]], "relaxed_in": "r²SCAN+U (U = 1.7 eV on Mn)", "starting_structure": "a calculated one from the Open Quantum Materials Database"}, "ground_state": {"method": "r²SCAN+U", "program": "dft", "energy_above_hull_meV_per_atom": 12, "magnetic_order": "ferromagnetic", "kind_of_order_is_decided_in_this_method": false}, "notes_on_the_results": {"notes": ["Every transition is moved up by 1.85 eV, which makes the least direct gap 3.58 eV, as in HSE06. That is also its band gap.", "The transition across r²SCAN+U's least direct gap, at Γ, is forbidden or nearly so: its Kane energy 2|p|²/m is under 0.01 eV. No transition at that point up to 3.0 eV higher has a mean Kane energy of 1 eV.", "The polarisations' onsets lie close together: their spread, from where one reaches 1 per μm to where all do, is 0.04 eV.", "Up to 11 eV, the mean ε₂, smoothed by 0.1 eV, has peaks of 0.77 at 6.4 eV, 0.58 at 7.2 eV, 2.4 at 8.4 eV and 1.5 at 9.9 eV.", "The shift exceeds the gap that it corrects, so the strength of the absorption near the edge is uncertain. Where that absorption is strong, the index is uncertain too, even at long wavelengths. In a magnet one shift for all transitions is crude, and those within an ion's own shell, which colour many such crystals, are missing.", "The remaining notes are on the crystal's structure and ground state.", "The magnetic order is undecided, since the lowest states are too close to rank with confidence.", "The gap depends on the order: in r²SCAN+U and on the same k-points, another state, with opposed spins and no net moment, has a gap that is 0.09 eV wider."]}, "run_times": {"this_property": ["HSE06 single point with band energies (20 atoms, 36 k-points, bands at 7 k-points, spin-polarised): 66 s on 16 vCPUs (Intel Xeon).", "r²SCAN+U single point with independent-particle optics (20 atoms, 192 k-points, 145 bands, k·p interpolation between the k-points, spin-polarised): 66 s on 16 vCPUs (Intel Xeon).", "r²SCAN+U single point with independent-particle optics (20 atoms, 192 k-points, 1 k-point for the optics, 38 empty bands, spin-polarised): 58 s on 16 vCPUs (Intel Xeon).", "Together these used 51 vCPU-minutes."]}}